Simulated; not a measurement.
{"material": "monolayer α-In₂Se₃ (tetrahedral In down) on Co(0001)", "family": "contacts to monolayer semiconductors", "design": {"channel": "tetra-down-In2Se3", "contact": "Co", "face": null}, "system": "monolayer α-In₂Se₃ (tetrahedral In down) on Co(0001)", "channel": "α-In₂Se₃ (tetrahedral In down)", "contact": "Co", "contact_structure": "hcp", "contact_face": "(0001)", "method": "One unstrained sheet on a slab of the contact, relaxed in r²SCAN+rVV10 by our DFT code, with 0.1 eV of Gaussian smearing, from a structure that the learned potential PET-MAD had chosen and relaxed. The free sheet's HSE06 band edges, with spin–orbit shifts from r²SCAN in VASP, are placed by the electrostatic potential at the sheet's innermost atoms. The values are the cells' weighted mean.", "check_against_measurements": {"summary": "Against published spectra of 18 monolayers on clean conductors (such as those of Bruix et al.), hole barriers were 0.20 eV off (root mean square, and 0.64 at worst), and the change from one channel to another 0.13 eV off, while three monolayer transistors' electron barriers (Xing et al. and Liu et al.) were 0.16 to 0.63 eV under the calculated ones. The change from one contact to another is much less sure: in those spectra it was 0.23 eV off, no better than predicting no change (0.20), and in devices, mostly of thicker flakes that were calculated as one sheet, it was 0.34 eV off against 0.42, a gain that rests on one laboratory's series, with only 5 of 14 large calculated changes measured at half their size or more. One more measured contact gave no result, as its relaxation didn't settle. A later comparison, with one spectrum each of MoSSe, WSSe, PtTe₂, phosphorene, arsenene and PbI₂ (such as that of Sakano et al.), was worse: their hole barriers were 0.38 eV off (0.73 for phosphorene), and a change of channel 0.41 eV, against 0.73 for predicting none. Beyond those, only the dichalcogenides of Mo and W, PtSe₂, InSe and GaSe were compared. The other properties, the metallic compounds and most of the other contacts weren't.", "properties": {"electron barrier": {"bar": "missed, with an error of 0.23 eV in a change of contact in spectra, against 0.20 for predicting no change, though it met the bar in devices and, over all the spectra, for a change of channel", "least_change_taken_as_resolved": "0.45 eV"}, "hole barrier": {"bar": "missed, with an error of 0.23 eV in a change of contact in spectra, against 0.20 for predicting no change, though it met the bar in devices and, over all the spectra, for a change of channel", "least_change_taken_as_resolved": "0.45 eV"}}, "failed": {"a barrier's change between two contacts, against spectra": "an error in a change of 0.23 eV, against a bar of 0.40 and 0.20 for predicting no change, though it beat that against devices"}}, "limits": "This is an ideal, clean and static contact to an undoped sheet, unlike a metal that is evaporated straight onto one. The free sheet's edges are moved rigidly, which leaves out the contact's screening of the gap and the mixing of their states. Barriers read from transistors can be far lower. Only pure Fe, Co and Ni have spin, and no charge density wave is looked for. The sheet can shift one thin slab's work function by up to about 0.3 eV.", "notes": ["a spacing that is marked as unreliable counted the atoms within 0.9 Å of the sheet's lowest, and the one beside it is of its whole lowest plane", "its edges are moved with the potential at its middle, so once carriers enter a band that lies on one side, the barriers can be off by about 0.3 eV"], "caution": "Some of these results are doubtful; see the notes after them.", "definitions": "The electron barrier is the sheet's conduction edge less the Fermi level, and the hole barrier the Fermi level less its valence edge. The spacing is between the two facing planes of atoms. The work of separation parts the two without letting either relax.", "free_sheet": {"structure": "α", "lattice_A": [4.028, 4.028], "ionisation_energy_eV": 5.498, "electron_affinity_eV": 3.96}, "values": {"electron_barrier_eV": -0.042, "hole_barrier_eV": 1.58, "work_function_of_slab_underside_eV": 5.129, "vacuum_level_change_on_adding_sheet_eV": 0.133, "rigid_work_of_separation_J_per_m2": 2.124, "spacing_between_outer_planes_A": 2.092}, "cells": [{"contact_thickness": "5 planes", "contact_strains": [-0.0077, -0.0077], "area_A2": 98.35, "weight": 0.5, "values": {"electron_barrier_eV": -0.051, "hole_barrier_eV": 1.589, "work_function_of_slab_underside_eV": 5.123, "vacuum_level_change_on_adding_sheet_eV": 0.1, "rigid_work_of_separation_J_per_m2": 2.113, "spacing_between_outer_planes_A": 2.083}, "largest_force_eV_per_A": 0.022, "structure_from_learned_potential": {"cell_A": [[-2.014, 10.465, 0.0], [-8.056, -6.976, 0.0], [0.0, 0.0, 30.806]], "symbols": ["Se", "In", "Se", "In", "Se", "Se", "In", "Se", "In", "Se", "Se", "In", "Se", "In", "Se", "Se", "In", "Se", "In", "Se", "Se", "In", "Se", "In", "Se", "Se", "In", "Se", "In", "Se", "Se", "In", "Se", "In", "Se", "Co", "Co", "Co", "Co", "Co", "Co", "Co", "Co", "Co", "Co", "Co", "Co", "Co", "Co", "Co", "Co", "Co", "Co", "Co", "Co", "Co", "Co", "Co", "Co", "Co", "Co", "Co", "Co", "Co", "Co", "Co", "Co", "Co", "Co", "Co", "Co", "Co", "Co", "Co", "Co", "Co", "Co", "Co", "Co", "Co", "Co", "Co", "Co", "Co", "Co", "Co", "Co", "Co", "Co", "Co", "Co", "Co", "Co", "Co", "Co", "Co", "Co", "Co", "Co", "Co", "Co", "Co", "Co", "Co", "Co", "Co", "Co", "Co", "Co", "Co", "Co", "Co", "Co", "Co", "Co", "Co", "Co", "Co", "Co", "Co", "Co", "Co", "Co", "Co", "Co", "Co", "Co", "Co", "Co", "Co"], "positions_A": [[-8.19, 5.502, 16.596], [-7.763, 8.226, 16.992], [-7.616, 9.164, 19.461], [-5.621, 8.137, 21.907], [-7.657, 7.196, 23.391], [-10.554, 8.639, 16.569], [-9.829, 10.814, 18.584], [-9.702, 12.726, 20.658], [-7.859, 11.93, 22.516], [-9.686, 10.499, 23.806], [-5.06, 8.674, 16.541], [-5.609, 10.738, 18.701], [-5.782, 12.921, 20.226], [-3.6, 11.779, 21.949], [-5.722, 10.538, 23.065], [-7.61, 11.677, 16.579], [-8.311, 14.269, 18.249], [-7.518, 16.337, 20.378], [-5.736, 15.364, 22.293], [-7.737, 14.24, 23.7], [-1.471, 8.95, 16.57], [-1.741, 10.919, 18.567], [-1.608, 12.896, 20.377], [0.297, 11.787, 22.226], [-1.727, 10.681, 23.582], [-3.796, 12.047, 17.088], [-4.099, 14.29, 18.602], [-3.415, 16.22, 20.442], [-1.838, 15.18, 22.447], [-3.85, 13.947, 23.56], [-6.065, 15.134, 16.564], [-5.508, 17.523, 18.467], [-5.609, 19.944, 20.135], [-3.52, 18.778, 22.473], [-5.682, 17.71, 23.528], [-7.52, -4.616, 14.723], [-5.196, -3.87, 14.721], [-7.025, -2.197, 14.741], [-8.821, -0.541, 14.712], [-4.636, -1.473, 14.74], [-6.462, 0.168, 14.728], [-8.248, 1.838, 14.712], [-2.318, -0.713, 14.681], [-4.146, 0.928, 14.717], [-5.943, 2.568, 14.739], [-7.717, 4.223, 14.722], [0.012, -0.032, 14.753], [-1.798, 1.647, 14.818], [-3.6, 3.3, 14.728], [-5.406, 4.953, 14.707], [-1.27, 4.022, 14.71], [-3.08, 5.698, 14.736], [-4.865, 7.337, 14.692], [-2.537, 8.068, 14.721], [-7.95, -3.243, 12.798], [-5.618, -2.509, 12.798], [-7.42, -0.857, 12.798], [-9.222, 0.796, 12.798], [-5.088, -0.122, 12.798], [-6.89, 1.53, 12.798], [-8.692, 3.182, 12.798], [-2.756, 0.612, 12.798], [-4.558, 2.264, 12.798], [-6.36, 3.917, 12.798], [-6.148, -4.896, 12.798], [-0.424, 1.346, 12.798], [-2.226, 2.999, 12.798], [-4.028, 4.651, 12.798], [-5.83, 6.303, 12.798], [-1.696, 5.385, 12.798], [-3.498, 7.038, 12.798], [-3.286, -1.775, 12.798], [-2.968, 9.424, 12.798], [-7.526, -4.59, 10.85], [-5.194, -3.855, 10.85], [-6.996, -2.203, 10.85], [-8.798, -0.551, 10.85], [-4.664, -1.469, 10.85], [-6.466, 0.184, 10.85], [-8.268, 1.836, 10.85], [-2.332, -0.734, 10.85], [-4.134, 0.918, 10.85], [-5.936, 2.57, 10.85], [-7.738, 4.223, 10.85], [0.0, 0.0, 10.85], [-1.802, 1.652, 10.85], [-3.604, 3.305, 10.85], [-5.406, 4.957, 10.85], [-1.272, 4.039, 10.85], [-3.074, 5.691, 10.85], [-4.876, 7.344, 10.85], [-2.544, 8.078, 10.85], [-7.95, -3.243, 8.895], [-5.618, -2.509, 8.895], [-7.42, -0.857, 8.895], [-9.222, 0.796, 8.895], [-5.088, -0.122, 8.895], [-6.89, 1.53, 8.895], [-8.692, 3.182, 8.895], [-2.756, 0.612, 8.895], [-4.558, 2.264, 8.895], [-6.36, 3.917, 8.895], [-6.148, -4.896, 8.895], [-0.424, 1.346, 8.895], [-2.226, 2.999, 8.895], [-4.028, 4.651, 8.895], [-5.83, 6.303, 8.895], [-1.696, 5.385, 8.895], [-3.498, 7.038, 8.895], [-3.286, -1.775, 8.895], [-2.968, 9.424, 8.895], [-7.526, -4.59, 7.0], [-5.194, -3.855, 7.0], [-6.996, -2.203, 7.0], [-8.798, -0.551, 7.0], [-4.664, -1.469, 7.0], [-6.466, 0.184, 7.0], [-8.268, 1.836, 7.0], [-2.332, -0.734, 7.0], [-4.134, 0.918, 7.0], [-5.936, 2.57, 7.0], [-7.738, 4.223, 7.0], [0.0, 0.0, 7.0], [-1.802, 1.652, 7.0], [-3.604, 3.305, 7.0], [-5.406, 4.957, 7.0], [-1.272, 4.039, 7.0], [-3.074, 5.691, 7.0], [-4.876, 7.344, 7.0], [-2.544, 8.078, 7.0]]}, "structure_after_dft": {"cell_A": [[-2.014, 10.465, 0.0], [-8.056, -6.976, 0.0], [0.0, 0.0, 30.806]], "symbols": ["Se", "In", "Se", "In", "Se", "Se", "In", "Se", "In", "Se", "Se", "In", "Se", "In", "Se", "Se", "In", "Se", "In", "Se", "Se", "In", "Se", "In", "Se", "Se", "In", "Se", "In", "Se", "Se", "In", "Se", "In", "Se", "Co", "Co", "Co", "Co", "Co", "Co", "Co", "Co", "Co", "Co", "Co", "Co", "Co", "Co", "Co", "Co", "Co", "Co", "Co", "Co", "Co", "Co", "Co", "Co", "Co", "Co", "Co", "Co", "Co", "Co", "Co", "Co", "Co", "Co", "Co", "Co", "Co", "Co", "Co", "Co", "Co", "Co", "Co", "Co", "Co", "Co", "Co", "Co", "Co", "Co", "Co", "Co", "Co", "Co", "Co", "Co", "Co", "Co", "Co", "Co", "Co", "Co", "Co", "Co", "Co", "Co", "Co", "Co", "Co", "Co", "Co", "Co", "Co", "Co", "Co", "Co", "Co", "Co", "Co", "Co", "Co", "Co", "Co", "Co", "Co", "Co", "Co", "Co", "Co", "Co", "Co", "Co", "Co", "Co", "Co"], "positions_A": [[-8.002, 5.272, 16.99], [-7.786, 7.975, 17.27], [-7.778, 9.291, 19.69], [-5.81, 8.425, 22.025], [-7.872, 7.413, 23.378], [-10.421, 8.654, 16.841], [-9.835, 10.851, 18.595], [-9.921, 13.093, 20.269], [-7.862, 12.12, 22.215], [-9.816, 10.788, 23.393], [-5.189, 8.684, 16.828], [-5.777, 10.849, 18.641], [-5.967, 13.047, 20.25], [-3.806, 11.985, 22.073], [-5.866, 10.768, 23.288], [-7.761, 11.831, 16.876], [-7.994, 14.324, 18.545], [-7.74, 16.541, 20.349], [-5.976, 15.568, 22.275], [-7.926, 14.36, 23.585], [-1.55, 8.724, 16.906], [-1.843, 10.888, 18.641], [-1.902, 13.11, 20.296], [0.185, 12.036, 22.167], [-1.826, 10.869, 23.47], [-3.818, 12.038, 17.15], [-3.928, 14.252, 18.72], [-3.685, 16.586, 20.273], [-1.92, 15.408, 22.141], [-3.961, 14.294, 23.429], [-5.967, 15.307, 16.881], [-5.708, 17.651, 18.633], [-5.827, 20.09, 20.234], [-3.788, 19.004, 22.196], [-5.823, 17.889, 23.5], [-7.537, -4.633, 14.882], [-5.201, -3.888, 14.827], [-6.99, -2.192, 14.859], [-8.799, -0.551, 14.822], [-4.686, -1.484, 14.85], [-6.449, 0.19, 14.854], [-8.271, 1.849, 14.877], [-2.345, -0.718, 14.83], [-4.152, 0.94, 14.828], [-5.951, 2.588, 14.826], [-7.72, 4.211, 14.837], [-0.007, -0.03, 14.822], [-1.807, 1.646, 14.846], [-3.585, 3.31, 14.894], [-5.399, 4.963, 14.848], [-1.246, 4.027, 14.814], [-3.066, 5.71, 14.817], [-4.876, 7.331, 14.821], [-2.547, 8.059, 14.834], [-7.95, -3.243, 12.871], [-5.618, -2.509, 12.871], [-7.42, -0.857, 12.871], [-9.222, 0.796, 12.871], [-5.088, -0.122, 12.871], [-6.89, 1.53, 12.871], [-8.692, 3.182, 12.871], [-2.756, 0.612, 12.871], [-4.558, 2.264, 12.871], [-6.36, 3.917, 12.871], [-6.148, -4.896, 12.871], [-0.424, 1.346, 12.871], [-2.226, 2.999, 12.871], [-4.028, 4.651, 12.871], [-5.83, 6.303, 12.871], [-1.696, 5.385, 12.871], [-3.498, 7.038, 12.871], [-3.286, -1.775, 12.871], [-2.968, 9.424, 12.871], [-7.526, -4.59, 10.843], [-5.194, -3.855, 10.843], [-6.996, -2.203, 10.843], [-8.798, -0.551, 10.843], [-4.664, -1.469, 10.843], [-6.466, 0.184, 10.843], [-8.268, 1.836, 10.843], [-2.332, -0.734, 10.843], [-4.134, 0.918, 10.843], [-5.936, 2.57, 10.843], [-7.738, 4.223, 10.843], [0.0, 0.0, 10.843], [-1.802, 1.652, 10.843], [-3.604, 3.305, 10.843], [-5.406, 4.957, 10.843], [-1.272, 4.039, 10.843], [-3.074, 5.691, 10.843], [-4.876, 7.344, 10.843], [-2.544, 8.078, 10.843], [-7.95, -3.243, 8.805], [-5.618, -2.509, 8.805], [-7.42, -0.857, 8.805], [-9.222, 0.796, 8.805], [-5.088, -0.122, 8.805], [-6.89, 1.53, 8.805], [-8.692, 3.182, 8.805], [-2.756, 0.612, 8.805], [-4.558, 2.264, 8.805], [-6.36, 3.917, 8.805], [-6.148, -4.896, 8.805], [-0.424, 1.346, 8.805], [-2.226, 2.999, 8.805], [-4.028, 4.651, 8.805], [-5.83, 6.303, 8.805], [-1.696, 5.385, 8.805], [-3.498, 7.038, 8.805], [-3.286, -1.775, 8.805], [-2.968, 9.424, 8.805], [-7.526, -4.59, 6.858], [-5.194, -3.855, 6.858], [-6.996, -2.203, 6.858], [-8.798, -0.551, 6.858], [-4.664, -1.469, 6.858], [-6.466, 0.184, 6.858], [-8.268, 1.836, 6.858], [-2.332, -0.734, 6.858], [-4.134, 0.918, 6.858], [-5.936, 2.57, 6.858], [-7.738, 4.223, 6.858], [0.0, 0.0, 6.858], [-1.802, 1.652, 6.858], [-3.604, 3.305, 6.858], [-5.406, 4.957, 6.858], [-1.272, 4.039, 6.858], [-3.074, 5.691, 6.858], [-4.876, 7.344, 6.858], [-2.544, 8.078, 6.858]]}}, {"contact_thickness": "6 planes", "contact_strains": [-0.0077, -0.0077], "area_A2": 98.35, "weight": 0.5, "values": {"electron_barrier_eV": -0.033, "hole_barrier_eV": 1.571, "work_function_of_slab_underside_eV": 5.136, "vacuum_level_change_on_adding_sheet_eV": 0.167, "rigid_work_of_separation_J_per_m2": 2.135, "spacing_between_outer_planes_A": 2.102}, "largest_force_eV_per_A": 0.048, "structure_from_learned_potential": {"cell_A": [[-2.014, 10.465, 0.0], [-8.056, -6.976, 0.0], [0.0, 0.0, 32.863]], "symbols": ["Se", "In", "Se", "In", "Se", "Se", "In", "Se", "In", "Se", "Se", "In", "Se", "In", "Se", "Se", "In", "Se", "In", "Se", "Se", "In", "Se", "In", "Se", "Se", "In", "Se", "In", "Se", "Se", "In", "Se", "In", "Se", "Co", "Co", "Co", "Co", "Co", "Co", "Co", "Co", "Co", "Co", "Co", "Co", "Co", "Co", "Co", "Co", "Co", "Co", "Co", "Co", "Co", "Co", "Co", "Co", "Co", "Co", "Co", "Co", "Co", "Co", "Co", "Co", "Co", "Co", "Co", "Co", "Co", "Co", "Co", "Co", "Co", "Co", "Co", "Co", "Co", "Co", "Co", "Co", "Co", "Co", "Co", "Co", "Co", "Co", "Co", "Co", "Co", "Co", "Co", "Co", "Co", "Co", "Co", "Co", "Co", "Co", "Co", "Co", "Co", "Co", "Co", "Co", "Co", "Co", "Co", "Co", "Co", "Co", "Co", "Co", "Co", "Co", "Co", "Co", "Co", "Co", "Co", "Co", "Co", "Co", "Co", "Co", "Co", "Co", "Co", "Co", "Co", "Co", "Co", "Co", "Co", "Co", "Co", "Co", "Co", "Co", "Co", "Co", "Co", "Co", "Co", "Co", "Co", "Co"], "positions_A": [[-16.441, -0.072, 18.457], [-16.171, 2.667, 20.694], [-14.196, 1.93, 22.673], [-12.298, 0.448, 24.36], [-14.368, -0.697, 25.54], [-17.827, 4.195, 18.498], [-18.369, 6.42, 20.749], [-16.5, 5.101, 22.115], [-14.277, 3.712, 24.747], [-16.429, 2.795, 25.863], [-13.973, 3.072, 18.517], [-14.339, 6.201, 20.673], [-12.181, 5.168, 22.303], [-10.35, 3.874, 24.237], [-12.129, 2.689, 25.834], [-16.374, 7.401, 18.565], [-16.014, 9.882, 20.36], [-14.356, 8.52, 22.38], [-12.212, 7.37, 24.101], [-14.236, 6.214, 25.479], [-10.2, 3.682, 19.048], [-10.274, 6.163, 20.71], [-8.085, 5.309, 22.036], [-6.089, 4.013, 24.146], [-8.149, 2.837, 25.346], [-12.504, 6.335, 18.421], [-10.78, 8.582, 19.047], [-10.144, 8.666, 22.582], [-8.304, 7.591, 24.311], [-10.241, 6.188, 25.495], [-13.546, 10.495, 18.48], [-14.138, 12.622, 20.494], [-12.245, 12.237, 22.437], [-10.271, 10.855, 24.276], [-12.313, 9.674, 25.541], [-7.501, -4.594, 16.689], [-5.159, -3.851, 16.608], [-7.006, -2.218, 16.718], [-8.782, -0.543, 16.726], [-4.674, -1.479, 16.664], [-6.464, 0.185, 16.676], [-8.295, 1.848, 16.618], [-2.364, -0.726, 16.696], [-4.146, 0.927, 16.673], [-5.936, 2.574, 16.694], [-7.724, 4.213, 16.691], [-0.0, 0.004, 16.771], [-1.783, 1.621, 16.634], [-3.64, 3.311, 16.613], [-5.41, 4.954, 16.682], [-1.296, 4.02, 16.681], [-3.067, 5.681, 16.657], [-4.869, 7.335, 16.682], [-2.556, 8.081, 16.673], [-7.95, -3.243, 14.741], [-5.618, -2.509, 14.741], [-7.42, -0.857, 14.741], [-9.222, 0.796, 14.741], [-5.088, -0.122, 14.741], [-6.89, 1.53, 14.741], [-8.692, 3.182, 14.741], [-2.756, 0.612, 14.741], [-4.558, 2.264, 14.741], [-6.36, 3.917, 14.741], [-6.148, -4.896, 14.741], [-0.424, 1.346, 14.741], [-2.226, 2.999, 14.741], [-4.028, 4.651, 14.741], [-5.83, 6.303, 14.741], [-1.696, 5.385, 14.741], [-3.498, 7.038, 14.741], [-3.286, -1.775, 14.741], [-2.968, 9.424, 14.741], [-7.526, -4.59, 12.794], [-5.194, -3.855, 12.794], [-6.996, -2.203, 12.794], [-8.798, -0.551, 12.794], [-4.664, -1.469, 12.794], [-6.466, 0.184, 12.794], [-8.268, 1.836, 12.794], [-2.332, -0.734, 12.794], [-4.134, 0.918, 12.794], [-5.936, 2.57, 12.794], [-7.738, 4.223, 12.794], [0.0, 0.0, 12.794], [-1.802, 1.652, 12.794], [-3.604, 3.305, 12.794], [-5.406, 4.957, 12.794], [-1.272, 4.039, 12.794], [-3.074, 5.691, 12.794], [-4.876, 7.344, 12.794], [-2.544, 8.078, 12.794], [-7.95, -3.243, 10.849], [-5.618, -2.509, 10.849], [-7.42, -0.857, 10.849], [-9.222, 0.796, 10.849], [-5.088, -0.122, 10.849], [-6.89, 1.53, 10.849], [-8.692, 3.182, 10.849], [-2.756, 0.612, 10.849], [-4.558, 2.264, 10.849], [-6.36, 3.917, 10.849], [-6.148, -4.896, 10.849], [-0.424, 1.346, 10.849], [-2.226, 2.999, 10.849], [-4.028, 4.651, 10.849], [-5.83, 6.303, 10.849], [-1.696, 5.385, 10.849], [-3.498, 7.038, 10.849], [-3.286, -1.775, 10.849], [-2.968, 9.424, 10.849], [-7.526, -4.59, 8.895], [-5.194, -3.855, 8.895], [-6.996, -2.203, 8.895], [-8.798, -0.551, 8.895], [-4.664, -1.469, 8.895], [-6.466, 0.184, 8.895], [-8.268, 1.836, 8.895], [-2.332, -0.734, 8.895], [-4.134, 0.918, 8.895], [-5.936, 2.57, 8.895], [-7.738, 4.223, 8.895], [0.0, 0.0, 8.895], [-1.802, 1.652, 8.895], [-3.604, 3.305, 8.895], [-5.406, 4.957, 8.895], [-1.272, 4.039, 8.895], [-3.074, 5.691, 8.895], [-4.876, 7.344, 8.895], [-2.544, 8.078, 8.895], [-7.95, -3.243, 7.0], [-5.618, -2.509, 7.0], [-7.42, -0.857, 7.0], [-9.222, 0.796, 7.0], [-5.088, -0.122, 7.0], [-6.89, 1.53, 7.0], [-8.692, 3.182, 7.0], [-2.756, 0.612, 7.0], [-4.558, 2.264, 7.0], [-6.36, 3.917, 7.0], [-6.148, -4.896, 7.0], [-0.424, 1.346, 7.0], [-2.226, 2.999, 7.0], [-4.028, 4.651, 7.0], [-5.83, 6.303, 7.0], [-1.696, 5.385, 7.0], [-3.498, 7.038, 7.0], [-3.286, -1.775, 7.0], [-2.968, 9.424, 7.0]]}, "structure_after_dft": {"cell_A": [[-2.014, 10.465, 0.0], [-8.056, -6.976, 0.0], [0.0, 0.0, 32.863]], "symbols": ["Se", "In", "Se", "In", "Se", "Se", "In", "Se", "In", "Se", "Se", "In", "Se", "In", "Se", "Se", "In", "Se", "In", "Se", "Se", "In", "Se", "In", "Se", "Se", "In", "Se", "In", "Se", "Se", "In", "Se", "In", "Se", "Co", "Co", "Co", "Co", "Co", "Co", "Co", "Co", "Co", "Co", "Co", "Co", "Co", "Co", "Co", "Co", "Co", "Co", "Co", "Co", "Co", "Co", "Co", "Co", "Co", "Co", "Co", "Co", "Co", "Co", "Co", "Co", "Co", "Co", "Co", "Co", "Co", "Co", "Co", "Co", "Co", "Co", "Co", "Co", "Co", "Co", "Co", "Co", "Co", "Co", "Co", "Co", "Co", "Co", "Co", "Co", "Co", "Co", "Co", "Co", "Co", "Co", "Co", "Co", "Co", "Co", "Co", "Co", "Co", "Co", "Co", "Co", "Co", "Co", "Co", "Co", "Co", "Co", "Co", "Co", "Co", "Co", "Co", "Co", "Co", "Co", "Co", "Co", "Co", "Co", "Co", "Co", "Co", "Co", "Co", "Co", "Co", "Co", "Co", "Co", "Co", "Co", "Co", "Co", "Co", "Co", "Co", "Co", "Co", "Co", "Co", "Co", "Co", "Co"], "positions_A": [[-16.304, 0.116, 18.904], [-16.127, 2.395, 20.554], [-14.094, 1.324, 22.199], [-12.078, 0.045, 24.115], [-14.121, -1.065, 25.404], [-18.007, 3.684, 18.901], [-18.16, 5.931, 20.592], [-16.222, 4.693, 22.199], [-14.088, 3.519, 24.142], [-16.126, 2.398, 25.424], [-14.07, 3.351, 18.916], [-14.212, 5.846, 20.534], [-12.105, 4.708, 22.207], [-10.085, 3.573, 24.085], [-12.062, 2.37, 25.406], [-16.233, 7.166, 18.886], [-16.088, 9.466, 20.528], [-14.104, 8.21, 22.232], [-12.133, 7.057, 24.12], [-14.126, 5.861, 25.402], [-10.092, 3.57, 19.118], [-10.117, 5.858, 20.594], [-8.074, 4.745, 22.203], [-6.039, 3.59, 24.118], [-8.064, 2.446, 25.407], [-12.162, 6.904, 18.914], [-12.03, 9.293, 20.534], [-10.022, 8.155, 22.19], [-8.109, 7.049, 24.138], [-10.124, 5.884, 25.408], [-13.921, 10.561, 18.902], [-14.065, 12.848, 20.598], [-12.083, 11.677, 22.199], [-10.06, 10.583, 24.141], [-12.067, 9.38, 25.407], [-7.499, -4.588, 16.815], [-5.176, -3.853, 16.819], [-6.988, -2.218, 16.854], [-8.806, -0.567, 16.813], [-4.651, -1.449, 16.866], [-6.485, 0.187, 16.858], [-8.28, 1.813, 16.817], [-2.344, -0.713, 16.806], [-4.143, 0.938, 16.814], [-5.916, 2.547, 16.806], [-7.73, 4.198, 16.867], [0.001, 0.001, 16.824], [-1.785, 1.669, 16.863], [-3.591, 3.315, 16.841], [-5.404, 4.946, 16.837], [-1.256, 4.068, 16.802], [-3.086, 5.698, 16.841], [-4.907, 7.34, 16.802], [-2.569, 8.087, 16.864], [-7.95, -3.243, 14.884], [-5.618, -2.509, 14.884], [-7.42, -0.857, 14.884], [-9.222, 0.796, 14.884], [-5.088, -0.122, 14.884], [-6.89, 1.53, 14.884], [-8.692, 3.182, 14.884], [-2.756, 0.612, 14.884], [-4.558, 2.264, 14.884], [-6.36, 3.917, 14.884], [-6.148, -4.896, 14.884], [-0.424, 1.346, 14.884], [-2.226, 2.999, 14.884], [-4.028, 4.651, 14.884], [-5.83, 6.303, 14.884], [-1.696, 5.385, 14.884], [-3.498, 7.038, 14.884], [-3.286, -1.775, 14.884], [-2.968, 9.424, 14.884], [-7.526, -4.59, 12.805], [-5.194, -3.855, 12.805], [-6.996, -2.203, 12.805], [-8.798, -0.551, 12.805], [-4.664, -1.469, 12.805], [-6.466, 0.184, 12.805], [-8.268, 1.836, 12.805], [-2.332, -0.734, 12.805], [-4.134, 0.918, 12.805], [-5.936, 2.57, 12.805], [-7.738, 4.223, 12.805], [0.0, 0.0, 12.805], [-1.802, 1.652, 12.805], [-3.604, 3.305, 12.805], [-5.406, 4.957, 12.805], [-1.272, 4.039, 12.805], [-3.074, 5.691, 12.805], [-4.876, 7.344, 12.805], [-2.544, 8.078, 12.805], [-7.95, -3.243, 10.838], [-5.618, -2.509, 10.838], [-7.42, -0.857, 10.838], [-9.222, 0.796, 10.838], [-5.088, -0.122, 10.838], [-6.89, 1.53, 10.838], [-8.692, 3.182, 10.838], [-2.756, 0.612, 10.838], [-4.558, 2.264, 10.838], [-6.36, 3.917, 10.838], [-6.148, -4.896, 10.838], [-0.424, 1.346, 10.838], [-2.226, 2.999, 10.838], [-4.028, 4.651, 10.838], [-5.83, 6.303, 10.838], [-1.696, 5.385, 10.838], [-3.498, 7.038, 10.838], [-3.286, -1.775, 10.838], [-2.968, 9.424, 10.838], [-7.526, -4.59, 8.764], [-5.194, -3.855, 8.764], [-6.996, -2.203, 8.764], [-8.798, -0.551, 8.764], [-4.664, -1.469, 8.764], [-6.466, 0.184, 8.764], [-8.268, 1.836, 8.764], [-2.332, -0.734, 8.764], [-4.134, 0.918, 8.764], [-5.936, 2.57, 8.764], [-7.738, 4.223, 8.764], [0.0, 0.0, 8.764], [-1.802, 1.652, 8.764], [-3.604, 3.305, 8.764], [-5.406, 4.957, 8.764], [-1.272, 4.039, 8.764], [-3.074, 5.691, 8.764], [-4.876, 7.344, 8.764], [-2.544, 8.078, 8.764], [-7.95, -3.243, 6.831], [-5.618, -2.509, 6.831], [-7.42, -0.857, 6.831], [-9.222, 0.796, 6.831], [-5.088, -0.122, 6.831], [-6.89, 1.53, 6.831], [-8.692, 3.182, 6.831], [-2.756, 0.612, 6.831], [-4.558, 2.264, 6.831], [-6.36, 3.917, 6.831], [-6.148, -4.896, 6.831], [-0.424, 1.346, 6.831], [-2.226, 2.999, 6.831], [-4.028, 4.651, 6.831], [-5.83, 6.303, 6.831], [-1.696, 5.385, 6.831], [-3.498, 7.038, 6.831], [-3.286, -1.775, 6.831], [-2.968, 9.424, 6.831]]}}], "notes_on_the_results": {"notes": ["the sheet is polar, so its ionisation energy and affinity are those of the side that faces the contact; on the free sheet's far side the vacuum level differs from that side's by +1.36 eV, in r²SCAN", "in the slab's own method the sheet's conduction edge lies at −0.21 eV from the Fermi level, so with 0.1 eV of smearing electrons enter that band and hold the Fermi level there; the electron barrier uses HSE06's edge with its spin–orbit shift, which lies at +0.17 eV from that one", "a bond in the sheet has changed by over 10%, so the barriers only say where the free sheet's edges would lie"]}, "run_times": ["starting structure from the learned potential PET-MAD, 2 runs (130 to 149 atoms): 181 to 261 s each on 16 vCPUs (AMD EPYC).", "r²SCAN+rVV10 relaxation in our DFT code, 5 runs (130 to 149 atoms): 2,376 to 5,766 s each on 60 vCPUs (AMD EPYC).", "r²SCAN+rVV10 single point in our DFT code, 2 runs (130 to 149 atoms): 1,538 to 3,409 s each on 60 vCPUs (AMD EPYC).", "r²SCAN+rVV10 single points on the whole and its two parts in our DFT code, 2 runs (130 to 149 atoms): 1,634 to 1,724 s each on 60 vCPUs (AMD EPYC)."]}